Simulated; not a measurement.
{"formula": "PtIrO4", "space_group": "P2/m", "property": "plasma frequency and Fermi velocity", "method": {"name": "r²SCAN", "program": "The DFT code and BoltzTraP2 26.3.1", "known_error": "In our tests on 28 metals, its plasma frequencies missed the measured ones by 13% in the median and were mostly too high, most of all in the magnets Fe and FeSn, at 1.7 and 2.6 times the measured."}, "notes": ["These are the figures of the magnetic order that is given, and can change much with that order.", "The remaining notes are on the crystal's structure and ground state.", "Without a U, r²SCAN can turn an insulating oxide or halide with moments into a metal.", "The magnetic orders were compared without spin–orbit coupling, which is strong on Ir, and can change which is lowest.", "r²SCAN can give a metal moments that are too large, or that the real one lacks, and can choose the wrong order."], "caution": "Some of these results are doubtful; see the notes after them.", "values": {"plasma_frequency_eV": null, "rms_fermi_velocity_1e5_m_per_s": null, "resistivity_times_mean_free_path_1e-16_ohm_m2": null}, "structure": {"cell": {"a": 4.439, "b": 3.166, "c": 4.579, "beta": 90.16}, "sites": [["Pt", "1a", 0, 0, 0], ["Ir", "1h", 0.5, 0.5, 0.5], ["O", "2m", 0.2865, 0, 0.6658], ["O", "2n", 0.2254, 0.5, 0.1645]], "relaxed_in": "r²SCAN", "starting_structure": "a calculated one from the Open Quantum Materials Database"}, "ground_state": {"method": "r²SCAN", "program": "dft", "energy_above_hull_meV_per_atom": 24, "magnetic_order": "antiferromagnetic"}, "notes_on_the_results": {"notes": ["The sums over the Fermi surface are at 300 K, without spin–orbit coupling. The plasma frequency is Drude's, unscreened. All electrons are taken to have one mean free path λ, which isn't calculated. Correlations that make electrons heavier are left out. The figures below failed a check, so they are only a guide, and aren't given as values.", "The plasma frequency is 2.11 eV along b, 0.87 at 10° from [101] and 0.56 at 12° from [10−1], with a root mean square of 1.36. The root-mean-square velocity is 1.81 × 10⁵ m/s. On their own k-mesh, these sums have 0.23 states per eV and atom at the Fermi level.", "The resistivity times λ is 23.7 × 10⁻¹⁶ Ω m² along b, 102 at 14° from [101] and 274 at 16° from [10−1], with a harmonic mean of 53.8.", "These figures fail our check of the slopes at some points, where the interpolated ones are about 6% too shallow.", "The remaining notes are on the crystal's structure and ground state.", "Spin–orbit coupling takes the ground state's density of states at the Fermi level from 0.25 to 0.17 per eV per atom."]}, "run_times": {"this_property": ["r²SCAN single point with band energies, 23 runs (12 atoms, 702 k-points, spin-polarised): from 26 s (bands at 160 k-points) to 44 s (bands at 792 k-points) on 16 vCPUs, summing to 13 min.", "BoltzTraP2, band interpolation and Boltzmann transport, 3 runs (12 atoms, 8 bands): from 3 s (160 irreducible k-points) to 6 s (1,136 irreducible k-points) on 4 vCPUs (AMD EPYC), summing to 12 s.", "BoltzTraP2, band interpolation and Boltzmann transport, 2 runs (12 atoms, 8 bands): 33 s (3,164 irreducible k-points) and 3.7 min (8,712 irreducible k-points) on 32 vCPUs (AMD EPYC).", "Together these used 5.8 vCPU-hours."]}}